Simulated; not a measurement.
{"formula": "HfFe4In", "space_group": "F-43m", "property": "magnetocrystalline anisotropy and orbital moments", "method": {"name": "r²SCAN with spin–orbit coupling, by second variation with a local stand-in for r²SCAN's exchange–correlation kernel in the spins' response", "program": "dft", "known_error": "We haven't tested its orbital moments against measurements."}, "notes": ["Orbital moments are means over a site's atoms, within atomic spheres, in second variation, and positive where parallel to the atom's spin.", "The finest k-mesh has 432 points, with 59 empty bands and a smearing of 0.1 eV.", "The remaining notes are on the crystal's structure and ground state.", "r²SCAN puts the magnetic metals Cr, Fe and Co too low in energy beside many of their compounds, so one that has been made can seem unstable, most of all where that element is among its competing phases.", "r²SCAN can give a metal moments that are too large, or that the real one lacks, and can choose the wrong order."], "values": {"anisotropy_constant_MJ_per_m3": null, "spin_magnetisation_T": 1.19, "orbital_moments_μB": {"spins along a": {"Hf": -0.044, "Fe": 0.054}}}, "structure": {"cell": {"a": 7.028}, "sites": [["Hf", "4a", 0, 0, 0], ["Fe", "16e", 0.6264, 0.6264, 0.6264], ["In", "4c", 0.25, 0.25, 0.25]], "relaxed_in": "r²SCAN", "starting_structure": "a calculated one from the Alexandria database"}, "ground_state": {"method": "r²SCAN", "program": "dft", "energy_above_hull_meV_per_atom": 32, "magnetic_order": "ferrimagnetic"}, "notes_on_the_results": {"notes": ["Spin–orbit coupling is added to the collinear state by second variation. In r²SCAN the spin moments within atomic spheres are Hf −0.55, Fe 2.58, In −0.09 μB.", "The crystal and its order are cubic, so to second order in the coupling no direction is favoured. The fourth-order constant that is left isn't calculated. In a metal it is usually some hundredths of a MJ/m³, but can be much more where an atom has a large orbital moment."]}, "run_times": {"this_property": ["r²SCAN single point with force-theorem magnetic anisotropy (6 atoms, 432 k-points, spin-polarised): 46 s on 4 vCPUs (AMD EPYC)."]}}